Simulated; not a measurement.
{"formula": "RbSrTiBr6", "space_group": "Cc", "property": "electric field gradients and quadrupole couplings", "method": {"name": "r²SCAN+U+rVV10 (U = 1.4 eV on Ti)", "program": "dft", "known_error": "In our tests on 74 crystals, none a known magnet or with a U, 83 quadrupole couplings lay typically 10% from the measured ones, but small ones can be far off, and in four salts with nearly degenerate d orbitals Fe's Mössbauer splittings were mostly 1.6 to 3 times too large."}, "notes": ["The gradients are for atoms at rest. Vzz is the tensor's principal value of largest size. A coupling is the size of eQVzz/h, for the isotope's tabulated quadrupole moment Q (Stone, IAEA, INDC(NDS)-0833, 2021). A site's number counts its element's sites in the structure's order.", "The gradients are those of the magnetic state, whose order, uneven filling of the orbitals or slight distortion can give a site a gradient or an asymmetry that the structure's symmetry forbids. Where it makes a site's atoms differ, the largest is given. An NQR line leaves out the hyperfine field of that order, which would split it.", "The remaining notes are on the crystal's structure and ground state.", "In our tests on five chlorides and bromides, the gap in r²SCAN with a U was up to 1.5 eV too narrow.", "r²SCAN+U+rVV10 can choose the wrong magnetic order, or give one to a crystal that really has none.", "A U can give moments to a compound with one d electron that really has none, as it does the metal SrVO₃, and VO₂, whose ions really pair.", "With a U, an order of the d orbitals can distort a crystal far more than it really does."], "caution": "Some of these results are doubtful; see the notes after them.", "structure": {"cell": {"a": 7.247, "b": 12.765, "c": 12.229, "beta": 90.4}, "sites": [["Rb", "4a", 0, 0.0004, 0], ["Sr", "4a", 0.003, 0.3346, 0.3039], ["Ti", "4a", 0.004, 0.3326, 0.8573], ["Br", "4a", 0.086, 0.1648, 0.7431], ["Br", "4a", 0.2023, 0.4569, 0.7397], ["Br", "4a", 0.2061, 0.129, 0.2417], ["Br", "4a", 0.2728, 0.2774, 0.9835], ["Br", "4a", 0.2862, 0.2717, 0.4851], ["Br", "4a", 0.4521, 0.004, 0.482]], "relaxed_in": "r²SCAN+U+rVV10 (U = 1.4 eV on Ti)", "starting_structure": "a calculated one from the Alexandria database"}, "values": {"sites": {"Rb": {"Vzz_1e21_V_per_m2": 2.67, "asymmetry": 0.08, "isotope": "87Rb", "quadrupole_coupling_size_MHz": 8.61, "highest_NQR_line_MHz": 4.31}, "Sr": {"Vzz_1e21_V_per_m2": 2.57, "asymmetry": 0.31, "isotope": "87Sr", "quadrupole_coupling_size_MHz": 18.9, "highest_NQR_line_MHz": 3.13}, "Ti": {"Vzz_1e21_V_per_m2": 8.65, "asymmetry": 0.1, "isotope": "49Ti", "quadrupole_coupling_size_MHz": 51.7, "highest_NQR_line_MHz": 11.1}, "Br1": {"Vzz_1e21_V_per_m2": 13.7, "asymmetry": 0.5, "Vzz_axis": "towards a neighbouring Ti", "isotope": "79Br", "quadrupole_coupling_size_MHz": 102, "highest_NQR_line_MHz": 53.3}, "Br2": {"Vzz_1e21_V_per_m2": 14.2, "asymmetry": 0.68, "Vzz_axis": "towards a neighbouring Ti", "isotope": "79Br", "quadrupole_coupling_size_MHz": 106, "highest_NQR_line_MHz": 57.0}, "Br3": {"Vzz_1e21_V_per_m2": 14.7, "asymmetry": 0.74, "Vzz_axis": "towards a neighbouring Ti", "isotope": "79Br", "quadrupole_coupling_size_MHz": 110, "highest_NQR_line_MHz": 59.6}, "Br4": {"Vzz_1e21_V_per_m2": 13.1, "asymmetry": 0.57, "Vzz_axis": "towards a neighbouring Ti", "isotope": "79Br", "quadrupole_coupling_size_MHz": 97.7, "highest_NQR_line_MHz": 51.4}, "Br5": {"Vzz_1e21_V_per_m2": 13.3, "asymmetry": 0.7, "Vzz_axis": "towards a neighbouring Ti", "isotope": "79Br", "quadrupole_coupling_size_MHz": 99.3, "highest_NQR_line_MHz": 53.6}, "Br6": {"Vzz_1e21_V_per_m2": 12.5, "asymmetry": 0.92, "Vzz_axis": "towards a neighbouring Ti", "isotope": "79Br", "quadrupole_coupling_size_MHz": 93.1, "highest_NQR_line_MHz": 52.7}}}, "ground_state": {"method": "r²SCAN+U+rVV10", "program": "dft", "energy_above_hull_meV_per_atom": 43, "magnetic_order": "ferromagnetic", "kind_of_order_is_decided_in_this_method": false}, "notes_on_the_results": {"notes": ["By Löwdin's projections, Br1's p orbital along the axis of Vzz holds 1.76 electrons, and the two across it 1.87 each on average; Br2's p orbital along the axis of Vzz holds 1.75 electrons, and the two across it 1.87 each on average; Br3's p orbital along the axis of Vzz holds 1.75 electrons, and the two across it 1.87 each on average. These counts move charge from anions to cations, so they compare only between sites with like neighbours, and to about 0.03 electron. In our tests an imbalance of under 0.2 electron followed the gradient poorly.", "Where the asymmetry is near 1, Vzz's sign and axis say little.", "The remaining notes are on the crystal's structure and ground state.", "The crystal's relaxation moved far from the starting structure.", "The crystal's relaxation began in space group P-31c with 18 atoms in the primitive cell, and didn't keep that symmetry.", "The magnetic order is undecided, since the lowest states are too close to rank with confidence. The spins lie 7.2 Å or more apart and hardly couple, so they would be paramagnetic at all but the lowest temperatures.", "The gap depends on the order: in r²SCAN+U+rVV10 and on the same k-points, another state, with opposed spins and no net moment, has a gap that is 0.07 eV wider.", "The electrons with a U may settle in several states, and this is the lowest that a search found in this cell."]}, "run_times": {"this_property": ["r²SCAN+U+rVV10 single point with electric field gradients (18 atoms, 80 k-points, spin-polarised): 66 s on 16 vCPUs (Intel Xeon).", "r²SCAN+U+rVV10 single point (18 atoms, 80 k-points, spin-polarised): 70 s on 16 vCPUs (Intel Xeon).", "Together these used 36 vCPU-minutes."]}}